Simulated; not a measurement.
{"formula": "NaFeO2", "space_group": "Pna2_1", "property": "relaxed structure and ground state", "method": {"name": "BEEF-vdW", "program": "VASP 6.6.1", "in_general": "The crystal is relaxed with density functional theory in VASP, a plane-wave PAW code, using BEEF-vdW, a nonlocal van der Waals functional that was trained on molecules, solids and surfaces, with spin. DFT starts from a learned potential's guess (PET-MAD or PET-OMat) where that lies near the starting structure, and from the starting structure too where the guess goes far. A few collinear magnetic orders are tried wherever a moment survives, and the relaxation keeps the starting symmetry unless such an order lowers it. All this is at 0 K, for perfectly ordered crystals, without zero-point energy, spin–orbit coupling or a Hubbard U. VASP gives the energies, forces and stresses, and our own optimiser moves the atoms and the cell, with the stress corrected for the finite cutoff."}, "structure": {"cell": {"a": 5.766, "b": 7.115, "c": 5.467}, "sites": [["Na", "4a", 0.0812, 0.1229, 0], ["Fe", "4a", 0.0684, 0.6272, 0.0126], ["O", "4a", 0.0432, 0.5869, 0.3508], ["O", "4a", 0.1164, 0.1623, 0.4322]], "relaxed_in": "BEEF-vdW", "starting_structure": "a measured one from the Crystallography Open Database", "before_relaxation": {"space_group": "Pna2_1", "cell": {"a": 5.672, "b": 7.136, "c": 5.377}, "sites": [["Na", "4a", 0.084, 0.151, 0], ["Fe", "4a", 0.062, 0.63, 0.011], ["O", "4a", 0.043, 0.584, 0.35], ["O", "4a", 0.12, 0.153, 0.438]]}}, "values": {"volume_Å3_per_atom": 14.02, "density_g_per_cm3": 3.28, "formation_energy_eV_per_atom": -1.593, "band_gap_eV": 1.79, "least_direct_gap_eV": 1.8, "magnetic_order": "antiferromagnetic", "net_spin_moment_μB_per_formula_unit": 0.0, "largest_atomic_spin_moment_μB": 3.35}, "measured": ["Measured at an unlisted temperature: a = 5.672 Å, b = 7.136 Å and c = 5.377 Å (Bertaut et al., Journal de physique, 1964; COD 1008191). The relaxed volume is 3.0% larger. In the measured cell, the relaxed fractional coordinates put every atom within 0.21 Å of its measured place."], "notes_on_the_results": {"notes": ["Relaxed NaFeO₂: space group Pna2_1, 16 atoms in the primitive cell, 14.02 Å³ per atom, 3.28 g/cm³", "Neighbours: Na has 5 O (4 at 2.33 to 2.39 and 1 at 3.12 Å) [2 more O at 3.61 to 3.70 Å]. Fe has 4 O (2 at 1.88 and 2 at 1.89 Å) [FeO₄ tetrahedron]. O1 has 2 Fe at 1.88 Å (128° apart) and 2 Na at 2.33 Å. O2 has 2 Fe at 1.89 Å (126° apart) and 3 Na (1 at 2.36, 1 at 2.39 and 1 at 3.12 Å). The shortest Na–Fe distance is 3.32 Å, Fe–Fe 3.37 Å and Na–Na 3.38 Å.", "DFT ends in this structure both from the starting structure and from a learned potential's guess.", "Formation energy: −1.593 eV per atom, from bcc Na (space group Im-3m), ferromagnetic bcc Fe (space group Im-3m) and O₂ molecules.", "Magnetism: antiferromagnetic, with no net moment. Spins are opposed in all of the Fe–Fe pairs at 3.37 Å. The spins form alternating (010) layers, 1.8 Å apart. The moments within atomic spheres, whose radii are about 0.4 of each atom's shortest bond and so grow with it, are Fe ±3.35 μB.", "This is the lowest state found from 14 collinear starts. On the structure relaxed from parallel spins, rougher runs with fewer k-points give the states these energies in meV per Fe, by the share of Fe–Fe pairs that are opposed: this order (all at 3.39 Å, all at 3.41 Å and all at 6.17 Å), −460; all at 3.39 Å, half at 3.41 Å and half at 6.17 Å, −358; half at 3.39 Å, all at 3.41 Å and none at 6.17 Å, −355; half at 3.39 Å, all at 3.41 Å and all at 6.17 Å, −354; parallel, 0. With each relaxed and with the full k-points, this state lies 502 meV per Fe below parallel spins. The list leaves out further states, from −252 up.", "Band gap (BEEF-vdW): 1.79 eV, indirect, from the zone-boundary point k = (0, 0.5, 0.5) to the zone-boundary point k = (0.5, 0.5, 0.5). The least direct gap is 1.80 eV, at the zone-boundary point k = (0.5, 0.5, 0.5). Here k is in the reciprocal axes of the conventional cell."]}, "run_times": {"this_calculation": ["VASP, BEEF-vdW single point, 25 runs: from 39 s (16 atoms, 36 k-points, light settings) to 6.4 min (32 atoms, 24 k-points, spin-polarised, light settings) on 32 vCPUs, summing to 78 min.", "The learned potential PET-OMat, finite-difference Hessian to precondition DFT's relaxation, 3 runs (16 atoms): 9 to 15 s each on 4 vCPUs (AMD EPYC), summing to 33 s.", "VASP, BEEF-vdW relaxation, 3 runs (16 atoms, spin-polarised): from 5.3 min (24 k-points, 4 steps) to 10 min (24 k-points, 8 steps) on 32 vCPUs (AMD EPYC), summing to 22 min.", "VASP, BEEF-vdW single point with band energies (16 atoms, 96 k-points, bands at 142 k-points, spin-polarised): 12 min on 32 vCPUs (AMD EPYC).", "Together these used 60 vCPU-hours."]}}